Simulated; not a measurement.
{"formula": "TiAsSe", "space_group": "Immm", "property": "electric field gradients and quadrupole couplings", "method": {"name": "r²SCAN", "program": "dft", "known_error": "In our tests on 74 crystals, 83 quadrupole couplings of various elements lay typically 10% from the measured ones, and within 25% four times in five, though small ones can be far off."}, "notes": ["The gradients are for atoms at rest. Vzz is the tensor's principal value of largest size. A coupling is the size of eQVzz/h, for the isotope's tabulated quadrupole moment Q (Stone, IAEA, INDC(NDS)-0833, 2021)."], "caution": "Some of these results are doubtful; see the notes after them.", "structure": {"cell": {"a": 3.492, "b": 5.086, "c": 12.191}, "sites": [["Ti", "4i", 0, 0, 0.3703], ["As", "4g", 0, 0.2432, 0], ["Se", "4j", 0.5, 0, 0.2116]], "relaxed_in": "r²SCAN", "starting_structure": "a calculated one from the Alexandria database"}, "values": {"sites": {"Ti": {"Vzz_1e21_V_per_m2": -1.86, "asymmetry": 0.84, "isotope": "49Ti", "quadrupole_coupling_size_MHz": 11.1, "highest_NQR_line_MHz": 2.2}, "As": {"Vzz_1e21_V_per_m2": 18.3, "asymmetry": 0.35, "Vzz_axis": "along b (towards a neighbouring As)", "isotope": "75As", "quadrupole_coupling_size_MHz": 138, "highest_NQR_line_MHz": 70.2}, "Se": {"Vzz_1e21_V_per_m2": -1.45, "asymmetry": 0.92}}}, "ground_state": {"method": "r²SCAN", "program": "dft", "energy_above_hull_meV_per_atom": 20, "magnetic_order": "none"}, "notes_on_the_results": {"notes": ["By Löwdin's projections, As's p orbital along the axis of Vzz holds 0.98 electrons, and the two across it 1.30 each on average. These counts move charge from anions to cations, so they compare only between sites with like neighbours, and to about 0.03 electron. In our tests such counts followed large changes of a gradient, but not always those of about 10%.", "At Ti and Se, a coarser mesh of k-points may change the gradient by up to a quarter, or by 0.04 × 10²¹ V/m² where it is small.", "Where the asymmetry is near 1, Vzz's sign and axis say little."]}, "run_times": {"this_property": ["r²SCAN single point with electric field gradients, 2 runs (6 atoms): 12 s (1,920 k-points) and 18 s (3,840 k-points) on 16 vCPUs (AMD EPYC).", "r²SCAN single point (6 atoms, 800 k-points): 20 s on 4 vCPUs (AMD EPYC).", "Together these used 9.3 vCPU-minutes."]}}